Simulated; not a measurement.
{"formula": "La6Al2CO", "space_group": "Fm-3m", "property": "electric field gradients and quadrupole couplings", "method": {"name": "r²SCAN", "program": "dft", "known_error": "In our tests on 74 crystals, 83 quadrupole couplings of various elements lay typically 10% from the measured ones, and within 25% four times in five, though small ones can be far off."}, "notes": ["The gradients are for atoms at rest. Vzz is the tensor's principal value of largest size. A coupling is the size of eQVzz/h, for the isotope's tabulated quadrupole moment Q (Stone, IAEA, INDC(NDS)-0833, 2021)."], "structure": {"cell": {"a": 10.261}, "sites": [["La", "24e", 0.2489, 0, 0], ["Al", "8c", 0.25, 0.25, 0.25], ["C", "4a", 0, 0, 0], ["O", "4b", 0.5, 0.5, 0.5]], "relaxed_in": "r²SCAN", "starting_structure": "a guess, made by putting other elements into another crystal's structure, and relaxing or resizing it with learned potentials"}, "values": {"sites": {"La": {"Vzz_1e21_V_per_m2": -21.6, "asymmetry": 0.0, "Vzz_axis": "along ⟨100⟩ (along its bonds to C and O)", "isotope": "139La", "quadrupole_coupling_size_MHz": 107, "highest_NQR_line_MHz": 23.0}, "Al": {"Vzz_1e21_V_per_m2": 0.0}, "C": {"Vzz_1e21_V_per_m2": 0.0}, "O": {"Vzz_1e21_V_per_m2": 0.0}}}, "ground_state": {"method": "r²SCAN", "program": "dft", "energy_above_hull_meV_per_atom": 0, "magnetic_order": "none"}, "notes_on_the_results": {"notes": ["Among the atoms of La, Vzz lies along 3 different directions."]}, "run_times": {"this_property": ["r²SCAN single point with electric field gradients (10 atoms, 12×12×12 k-mesh): 11 s on 16 vCPUs (AMD EPYC).", "r²SCAN single point with electric field gradients (10 atoms, 9×9×9 k-mesh): 13 s on 4 vCPUs (AMD EPYC).", "Together these used 3.8 vCPU-minutes."]}}